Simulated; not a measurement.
{"formula": "SrY2S4", "space_group": "Cmcm", "property": "electric field gradients and quadrupole couplings", "method": {"name": "r²SCAN+rVV10", "program": "dft", "known_error": "In our tests on 74 crystals, 83 quadrupole couplings of various elements lay typically 10% from the measured ones, and within 25% four times in five, though small ones can be far off."}, "notes": ["The gradients are for atoms at rest. Vzz is the tensor's principal value of largest size. A coupling is the size of eQVzz/h, for the isotope's tabulated quadrupole moment Q (Stone, IAEA, INDC(NDS)-0833, 2021). A site's number counts its element's sites in the structure's order.", "The remaining notes are on the crystal's structure and ground state.", "The gap in r²SCAN+rVV10 is typically 20 to 30% too narrow, by our tests."], "caution": "Some of these results are doubtful; see the notes after them.", "structure": {"cell": {"a": 3.956, "b": 12.995, "c": 13.351}, "sites": [["Sr", "4c", 0, 0.1124, 0.25], ["Y", "8f", 0, 0.3657, 0.0692], ["S", "4a", 0, 0, 0], ["S", "4c", 0, 0.4491, 0.25], ["S", "8f", 0, 0.2701, 0.615]], "relaxed_in": "r²SCAN+rVV10", "starting_structure": "a calculated one from the Alexandria database"}, "values": {"sites": {"Sr": {"Vzz_1e21_V_per_m2": 5.64, "asymmetry": 0.29, "isotope": "87Sr", "quadrupole_coupling_size_MHz": 41.6, "highest_NQR_line_MHz": 6.88}, "Y": {"Vzz_1e21_V_per_m2": -4.47, "asymmetry": 0.35}, "S1": {"Vzz_1e21_V_per_m2": 1.75, "asymmetry": 0.91, "Vzz_axis": "along a", "isotope": "33S", "quadrupole_coupling_size_MHz": 2.93, "highest_NQR_line_MHz": 1.66}, "S2": {"Vzz_1e21_V_per_m2": -1.4, "asymmetry": 0.66, "Vzz_axis": "along a", "isotope": "33S", "quadrupole_coupling_size_MHz": 2.35, "highest_NQR_line_MHz": 1.26}, "S3": {"Vzz_1e21_V_per_m2": -1.88, "asymmetry": 0.02, "Vzz_axis": "towards a neighbouring Y", "isotope": "33S", "quadrupole_coupling_size_MHz": 3.15, "highest_NQR_line_MHz": 1.57}}}, "ground_state": {"method": "r²SCAN+rVV10", "program": "dft", "energy_above_hull_meV_per_atom": 15, "magnetic_order": "none"}, "notes_on_the_results": {"notes": ["By Löwdin's projections, S1's p orbital along the axis of Vzz holds 1.59 electrons, and the two across it 1.63 each on average; S2's p orbital along the axis of Vzz holds 1.64 electrons, and the two across it 1.60 each on average; S3's p orbital along the axis of Vzz holds 1.63 electrons, and the two across it 1.60 each on average. These counts move charge from anions to cations, so they compare only between sites with like neighbours, and to about 0.03 electron. In our tests an imbalance of under 0.2 electron followed the gradient poorly.", "Where the asymmetry is near 1, Vzz's sign and axis say little.", "The remaining notes are on the crystal's structure and ground state.", "The crystal lies 15 meV per atom above another structure of this formula, one from the Materials Project in space group Pnma."]}, "run_times": {"this_property": ["r²SCAN+rVV10 single point with electric field gradients (14 atoms, 180 k-points): 9 s on 16 vCPUs (AMD EPYC).", "r²SCAN+rVV10 single point (14 atoms, 180 k-points): 12 s on 16 vCPUs (AMD EPYC).", "Together these used 5.6 vCPU-minutes."]}}